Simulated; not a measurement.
{"formula": "Sr2Cu(PO4)2", "space_group": "C2/m", "property": "electronic permittivity and Born charges", "method": {"name": "HSE06 perturbation theory, with the ions held, on the structure from r²SCAN, in its magnetic order and averaged over that order's domains", "program": "dft", "known_error": "In our tests of HSE06 on 15 magnetic insulators, beside four in which it gave no value or didn't finish, the electronic permittivity was typically 6% from the measured one, and no crystal's mean error was much over 10%, except in two compounds of Eu, whose values were 20 and 51% too high."}, "notes": ["The indices and the reflectance, at normal incidence, hold well below the gap and above the vibrations, and the polarisability is by Clausius and Mossotti's relation. A single permittivity is a mean over directions, and the single index and the reflectance follow from the mean electronic permittivity. The principal indices are listed lowest first, and the birefringence is their spread.", "Tensors have x along a and y in the plane of a and b, and a Born tensor is that of the atom at its site's listed position, with a row for each direction of the field. An element's sites are numbered in the structure's order.", "The structure's stability wasn't tested in HSE06.", "The remaining notes are on the crystal's structure and ground state.", "r²SCAN can choose the wrong magnetic order, or give one to a crystal that really has none."], "caution": "The crystal's structure or ground state is in some doubt; see the notes after the results.", "values": {"electronic_permittivity": 2.65, "refractive_index": 1.63, "principal_refractive_indices": [1.583, 1.641, 1.66], "birefringence": 0.077, "reflectance_below_the_gap": 0.057, "electronic_polarisability_Å3_per_formula_unit": 15.7, "electronic_permittivity_tensor": [[2.64, 0, 0.08], [0, 2.75, 0], [0.08, 0, 2.56]], "born_charges_e": [{"site": "Sr", "mean": 2.47, "tensor": [[2.6, 0, -0.05], [0, 2.21, 0], [-0.09, 0, 2.6]]}, {"site": "Cu", "mean": 1.91, "tensor": [[2.01, 0, 0.46], [0, 2.72, 0], [0.66, 0, 0.98]]}, {"site": "P", "mean": 3.26, "tensor": [[2.88, 0, 0.26], [0, 3.6, 0], [-0.11, 0, 3.3]]}, {"site": "O1", "mean": -1.65, "tensor": [[-1.67, 0, -0.43], [0, -1.61, 0], [-0.32, 0, -1.66]]}, {"site": "O2", "mean": -1.63, "tensor": [[-2.13, 0, 0.26], [0, -1.01, 0], [0.35, 0, -1.75]]}, {"site": "O3", "mean": -1.7, "tensor": [[-1.34, -0.17, -0.14], [-0.17, -2.28, -0.56], [-0.08, -0.49, -1.49]]}]}, "structure": {"cell": {"a": 11.536, "b": 5.079, "c": 6.578, "beta": 106.5}, "sites": [["Sr", "4i", 0.3286, 0, 0.2839], ["Cu", "2a", 0, 0, 0], ["P", "4i", 0.3577, 0, 0.7914], ["O", "4i", 0.229, 0, 0.64], ["O", "4i", 0.4511, 0, 0.6696], ["O", "8j", 0.13, 0.2548, 0.0608]], "relaxed_in": "r²SCAN", "starting_structure": "a calculated one from the Open Quantum Materials Database"}, "ground_state": {"method": "r²SCAN", "program": "dft", "energy_above_hull_meV_per_atom": 0, "magnetic_order": "antiferromagnetic"}, "notes_on_the_results": {"notes": ["The remaining notes are on the crystal's structure and ground state.", "The crystal's relaxation began in space group P-1 with 13 atoms in the primitive cell, and ended within 0.03 Å of the higher symmetry of space group C2/m.", "Without a U, the gap in r²SCAN of a compound with moments on an open d shell can be several times too narrow."]}, "run_times": {"this_property": ["HSE06 single point (26 atoms, 18 k-points, spin-polarised): 73 s on 16 vCPUs (Intel Xeon).", "HSE06 DFPT permittivity and Born charges with their ground state (26 atoms, 18 k-points, further k-points of its own for the field's response, spin-polarised): 7.2 min on 32 vCPUs (Intel Xeon).", "Together these used 4.2 vCPU-hours."]}}